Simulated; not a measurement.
{"material": "monolayer SnS₂ on NbSe₂", "family": "contacts to monolayer semiconductors", "design": {"channel": "SnS2", "contact": "NbSe2", "face": null}, "system": "monolayer SnS₂ on NbSe₂", "channel": "SnS₂", "contact": "NbSe₂", "contact_structure": "2H", "contact_face": "(0001)", "method": "One unstrained sheet on a slab of the contact, relaxed in r²SCAN+rVV10 by our DFT code, with 0.1 eV of Gaussian smearing, from a structure that the learned potential PET-MAD had chosen and relaxed. The free sheet's HSE06 band edges, with spin–orbit shifts from r²SCAN in VASP, are placed by the electrostatic potential at the sheet's innermost atoms. The values are the cells' weighted mean.", "check_against_measurements": {"summary": "Against published spectra of 18 monolayers on clean conductors (such as those of Bruix et al.), hole barriers were 0.20 eV off (root mean square, and 0.64 at worst), and the change from one channel to another 0.13 eV off, while three monolayer transistors' electron barriers (Xing et al. and Liu et al.) were 0.16 to 0.63 eV under the calculated ones. The change from one contact to another is much less sure: in those spectra it was 0.23 eV off, no better than predicting no change (0.20), and in devices, mostly of thicker flakes that were calculated as one sheet, it was 0.34 eV off against 0.42, a gain that rests on one laboratory's series, with only 5 of 14 large calculated changes measured at half their size or more. One more measured contact gave no result, as its relaxation didn't settle. A later comparison, with one spectrum each of MoSSe, WSSe, PtTe₂, phosphorene, arsenene and PbI₂ (such as that of Sakano et al.), was worse: their hole barriers were 0.38 eV off (0.73 for phosphorene), and a change of channel 0.41 eV, against 0.73 for predicting none. Beyond those, only the dichalcogenides of Mo and W, PtSe₂, InSe and GaSe were compared. The other properties, the metallic compounds and most of the other contacts weren't.", "properties": {"electron barrier": {"bar": "missed, with an error of 0.23 eV in a change of contact in spectra, against 0.20 for predicting no change, though it met the bar in devices and, over all the spectra, for a change of channel", "least_change_taken_as_resolved": "0.45 eV"}, "hole barrier": {"bar": "missed, with an error of 0.23 eV in a change of contact in spectra, against 0.20 for predicting no change, though it met the bar in devices and, over all the spectra, for a change of channel", "least_change_taken_as_resolved": "0.45 eV"}}, "failed": {"a barrier's change between two contacts, against spectra": "an error in a change of 0.23 eV, against a bar of 0.40 and 0.20 for predicting no change, though it beat that against devices"}}, "limits": "This is an ideal, clean and static contact to an undoped sheet, unlike a metal that is evaporated straight onto one. The free sheet's edges are moved rigidly, which leaves out the contact's screening of the gap and the mixing of their states. Barriers read from transistors can be far lower. Only pure Fe, Co and Ni have spin, and no charge density wave is looked for, though a contact's free top layer can relax into one. The sheet can shift one thin slab's work function by up to about 0.3 eV.", "definitions": "The electron barrier is the sheet's conduction edge less the Fermi level, and the hole barrier the Fermi level less its valence edge. The spacing is between the two facing planes of atoms. The work of separation parts the two without letting either relax.", "free_sheet": {"structure": "1T", "lattice_A": [3.655, 3.655], "ionisation_energy_eV": 7.399, "electron_affinity_eV": 4.935}, "values": {"electron_barrier_eV": 0.763, "hole_barrier_eV": 1.7, "work_function_of_slab_underside_eV": 5.793, "vacuum_level_change_on_adding_sheet_eV": -0.091, "rigid_work_of_separation_J_per_m2": 0.237, "spacing_between_outer_planes_A": 3.391}, "cells": [{"contact_thickness": "2 layers", "contact_strains": [0.0031, 0.0031], "area_A2": 219.84, "weight": 1, "values": {"electron_barrier_eV": 0.763, "hole_barrier_eV": 1.7, "work_function_of_slab_underside_eV": 5.793, "vacuum_level_change_on_adding_sheet_eV": -0.091, "rigid_work_of_separation_J_per_m2": 0.237, "spacing_between_outer_planes_A": 3.391}, "largest_force_eV_per_A": 0.03, "structure_from_learned_potential": {"cell_A": [[-1.828, -15.827, 0.0], [12.793, -9.496, 0.0], [0.0, 0.0, 29.992]], "symbols": ["Sn", "S", "S", "Sn", "S", "S", "Sn", "S", "S", "Sn", "S", "S", "Sn", "S", "S", "Sn", "S", "S", "Sn", "S", "S", "Sn", "S", "S", "Sn", "S", "S", "Sn", "S", "S", "Sn", "S", "S", "Sn", "S", "S", "Sn", "S", "S", "Sn", "S", "S", "Sn", "S", "S", "Sn", "S", "S", "Sn", "S", "S", "Sn", "S", "S", "Sn", "S", "S", "Se", "Se", "Se", "Se", "Se", "Se", "Se", "Se", "Se", "Se", "Se", "Se", "Se", "Se", "Se", "Se", "Se", "Se", "Se", "Se", "Se", "Nb", "Nb", "Nb", "Nb", "Nb", "Nb", "Nb", "Nb", "Nb", "Nb", "Nb", "Nb", "Nb", "Nb", "Nb", "Nb", "Nb", "Nb", "Nb", "Nb", "Nb", "Se", "Se", "Se", "Se", "Se", "Se", "Se", "Se", "Se", "Se", "Se", "Se", "Se", "Se", "Se", "Se", "Se", "Se", "Se", "Se", "Se", "Se", "Se", "Se", "Se", "Se", "Se", "Se", "Se", "Se", "Se", "Se", "Se", "Se", "Se", "Se", "Se", "Se", "Se", "Se", "Se", "Se", "Nb", "Nb", "Nb", "Nb", "Nb", "Nb", "Nb", "Nb", "Nb", "Nb", "Nb", "Nb", "Nb", "Nb", "Nb", "Nb", "Nb", "Nb", "Nb", "Nb", "Nb", "Se", "Se", "Se", "Se", "Se", "Se", "Se", "Se", "Se", "Se", "Se", "Se", "Se", "Se", "Se", "Se", "Se", "Se", "Se", "Se", "Se"], "positions_A": [[11.88, -35.522, 21.52], [11.88, -33.41, 22.989], [13.704, -34.474, 20.052], [10.055, -32.357, 21.526], [10.049, -30.242, 22.986], [11.882, -31.293, 20.052], [8.224, -29.188, 21.517], [8.222, -27.08, 22.983], [10.05, -28.134, 20.042], [17.366, -38.687, 21.521], [17.367, -36.574, 22.989], [19.189, -37.631, 20.04], [15.534, -35.52, 21.534], [15.531, -33.408, 22.992], [17.353, -34.459, 20.052], [13.709, -32.355, 21.522], [13.707, -30.246, 22.99], [15.537, -31.303, 20.046], [11.88, -29.188, 21.52], [11.878, -27.078, 22.982], [13.707, -28.142, 20.045], [10.052, -26.025, 21.515], [10.052, -23.916, 22.983], [11.888, -24.966, 20.047], [8.222, -22.86, 21.521], [8.222, -20.745, 22.982], [10.044, -21.806, 20.051], [19.191, -35.522, 21.514], [19.189, -33.413, 22.984], [21.021, -34.47, 20.043], [17.362, -32.353, 21.52], [17.365, -30.245, 22.985], [19.19, -31.304, 20.041], [15.533, -29.193, 21.526], [15.532, -27.078, 22.986], [17.362, -28.132, 20.057], [13.71, -26.025, 21.517], [13.707, -23.913, 22.986], [15.53, -24.971, 20.042], [11.882, -22.857, 21.52], [11.876, -20.747, 22.983], [13.708, -21.8, 20.043], [10.052, -19.69, 21.512], [10.05, -17.588, 22.984], [11.889, -18.636, 20.044], [8.222, -16.53, 21.517], [8.224, -14.418, 22.984], [10.053, -15.482, 20.054], [19.195, -29.191, 21.514], [19.191, -27.079, 22.982], [21.019, -28.133, 20.034], [17.363, -26.02, 21.519], [17.36, -23.916, 22.987], [19.188, -24.965, 20.041], [15.534, -22.86, 21.52], [15.532, -20.753, 22.991], [17.371, -21.805, 20.057], [-0.02, -0.011, 16.668], [0.262, -3.482, 16.68], [0.512, -6.948, 16.672], [3.387, -4.979, 16.684], [0.782, -10.408, 16.689], [3.658, -8.441, 16.671], [6.517, -6.491, 16.688], [1.04, -13.879, 16.683], [3.902, -11.91, 16.656], [6.791, -9.967, 16.666], [9.657, -7.988, 16.678], [1.303, -17.333, 16.681], [4.177, -15.385, 16.686], [7.039, -13.422, 16.685], [9.916, -11.462, 16.684], [4.429, -18.851, 16.637], [7.31, -16.893, 16.692], [10.179, -14.916, 16.65], [7.564, -20.356, 16.692], [10.431, -18.398, 16.69], [10.71, -21.867, 16.657], [1.128, -1.67, 15.02], [1.399, -5.124, 15.016], [1.643, -8.602, 15.017], [4.526, -6.634, 15.015], [1.898, -12.064, 15.011], [4.785, -10.097, 15.006], [7.659, -8.135, 15.02], [2.172, -15.526, 15.02], [5.05, -13.586, 15.017], [7.923, -11.618, 15.012], [10.778, -9.66, 15.012], [2.408, -19.002, 15.006], [5.323, -17.018, 15.013], [8.156, -15.081, 15.017], [11.056, -13.1, 15.008], [5.576, -20.526, 15.012], [8.438, -18.547, 15.026], [11.308, -16.602, 15.014], [8.685, -22.005, 15.017], [-1.212, -10.545, 15.019], [-0.948, -14.03, 15.009], [-0.006, -0.011, 13.359], [0.264, -3.473, 13.353], [0.518, -6.94, 13.36], [3.39, -4.983, 13.349], [0.779, -10.405, 13.353], [3.65, -8.442, 13.356], [6.524, -6.491, 13.353], [1.044, -13.876, 13.35], [3.912, -11.917, 13.361], [6.792, -9.953, 13.358], [9.656, -7.99, 13.358], [1.299, -17.333, 13.356], [4.173, -15.382, 13.355], [7.043, -13.422, 13.354], [9.916, -11.46, 13.346], [4.436, -18.848, 13.367], [7.313, -16.892, 13.354], [10.176, -14.926, 13.366], [7.57, -20.351, 13.355], [10.435, -18.4, 13.357], [10.703, -21.86, 13.364], [0.174, -15.677, 10.318], [2.263, -3.316, 10.318], [2.524, -6.783, 10.318], [5.396, -4.824, 10.318], [2.785, -10.25, 10.318], [5.657, -8.291, 10.318], [8.529, -6.331, 10.318], [3.046, -13.717, 10.318], [5.918, -11.758, 10.318], [8.79, -9.798, 10.318], [9.834, -23.666, 10.318], [3.307, -17.184, 10.318], [6.179, -15.224, 10.318], [9.051, -13.265, 10.318], [11.923, -11.305, 10.318], [6.44, -18.692, 10.318], [9.312, -16.732, 10.318], [12.184, -14.772, 10.318], [9.573, -20.199, 10.318], [-0.348, -8.743, 10.318], [-0.087, -12.21, 10.318], [1.131, -1.658, 8.667], [1.392, -5.125, 8.667], [1.654, -8.592, 8.667], [4.526, -6.632, 8.667], [1.915, -12.059, 8.667], [4.787, -10.099, 8.667], [7.658, -8.14, 8.667], [2.176, -15.526, 8.667], [5.048, -13.566, 8.667], [7.92, -11.607, 8.667], [10.792, -9.647, 8.667], [2.437, -18.993, 8.667], [5.309, -17.033, 8.667], [8.181, -15.074, 8.667], [11.053, -13.114, 8.667], [5.57, -20.5, 8.667], [8.442, -18.541, 8.667], [11.314, -16.581, 8.667], [8.703, -22.008, 8.667], [-1.218, -10.552, 8.667], [-0.957, -14.019, 8.667], [0.174, -15.677, 7.0], [2.263, -3.316, 7.0], [2.524, -6.783, 7.0], [5.396, -4.824, 7.0], [2.785, -10.25, 7.0], [5.657, -8.291, 7.0], [8.529, -6.331, 7.0], [3.046, -13.717, 7.0], [5.918, -11.758, 7.0], [8.79, -9.798, 7.0], [9.834, -23.666, 7.0], [3.307, -17.184, 7.0], [6.179, -15.224, 7.0], [9.051, -13.265, 7.0], [11.923, -11.305, 7.0], [6.44, -18.692, 7.0], [9.312, -16.732, 7.0], [12.184, -14.772, 7.0], [9.573, -20.199, 7.0], [-0.348, -8.743, 7.0], [-0.087, -12.21, 7.0]]}, "structure_after_dft": {"cell_A": [[-1.828, -15.827, 0.0], [12.793, -9.496, 0.0], [0.0, 0.0, 29.992]], "symbols": ["Sn", "S", "S", "Sn", "S", "S", "Sn", "S", "S", "Sn", "S", "S", "Sn", "S", "S", "Sn", "S", "S", "Sn", "S", "S", "Sn", "S", "S", "Sn", "S", "S", "Sn", "S", "S", "Sn", "S", "S", "Sn", "S", "S", "Sn", "S", "S", "Sn", "S", "S", "Sn", "S", "S", "Sn", "S", "S", "Sn", "S", "S", "Sn", "S", "S", "Sn", "S", "S", "Se", "Se", "Se", "Se", "Se", "Se", "Se", "Se", "Se", "Se", "Se", "Se", "Se", "Se", "Se", "Se", "Se", "Se", "Se", "Se", "Se", "Nb", "Nb", "Nb", "Nb", "Nb", "Nb", "Nb", "Nb", "Nb", "Nb", "Nb", "Nb", "Nb", "Nb", "Nb", "Nb", "Nb", "Nb", "Nb", "Nb", "Nb", "Se", "Se", "Se", "Se", "Se", "Se", "Se", "Se", "Se", "Se", "Se", "Se", "Se", "Se", "Se", "Se", "Se", "Se", "Se", "Se", "Se", "Se", "Se", "Se", "Se", "Se", "Se", "Se", "Se", "Se", "Se", "Se", "Se", "Se", "Se", "Se", "Se", "Se", "Se", "Se", "Se", "Se", "Nb", "Nb", "Nb", "Nb", "Nb", "Nb", "Nb", "Nb", "Nb", "Nb", "Nb", "Nb", "Nb", "Nb", "Nb", "Nb", "Nb", "Nb", "Nb", "Nb", "Nb", "Se", "Se", "Se", "Se", "Se", "Se", "Se", "Se", "Se", "Se", "Se", "Se", "Se", "Se", "Se", "Se", "Se", "Se", "Se", "Se", "Se"], "positions_A": [[11.877, -35.523, 21.53], [11.88, -33.408, 22.995], [13.698, -34.475, 20.062], [10.051, -32.358, 21.533], [10.048, -30.244, 22.997], [11.879, -31.29, 20.063], [8.222, -29.188, 21.53], [8.22, -27.081, 23.0], [10.044, -28.134, 20.061], [17.362, -38.688, 21.527], [17.364, -36.574, 22.995], [19.189, -37.629, 20.056], [15.532, -35.521, 21.533], [15.527, -33.41, 22.996], [17.355, -34.457, 20.065], [13.706, -32.356, 21.524], [13.71, -30.249, 22.997], [15.537, -31.305, 20.054], [11.878, -29.191, 21.531], [11.878, -27.08, 22.993], [13.702, -28.143, 20.058], [10.049, -26.026, 21.53], [10.051, -23.917, 22.997], [11.886, -24.966, 20.064], [8.221, -22.86, 21.532], [8.219, -20.745, 22.996], [10.04, -21.807, 20.07], [19.19, -35.523, 21.526], [19.19, -33.413, 22.994], [21.021, -34.474, 20.061], [17.36, -32.354, 21.528], [17.362, -30.246, 22.993], [19.19, -31.304, 20.055], [15.531, -29.193, 21.528], [15.53, -27.081, 22.993], [17.362, -28.132, 20.071], [13.706, -26.025, 21.526], [13.71, -23.912, 22.996], [15.526, -24.973, 20.053], [11.88, -22.86, 21.532], [11.875, -20.749, 22.994], [13.703, -21.8, 20.057], [10.049, -19.692, 21.526], [10.05, -17.59, 22.996], [11.885, -18.639, 20.058], [8.221, -16.531, 21.526], [8.22, -14.418, 22.993], [10.05, -15.482, 20.07], [19.192, -29.192, 21.526], [19.191, -27.079, 22.993], [21.018, -28.134, 20.051], [17.36, -26.023, 21.527], [17.357, -23.918, 22.992], [19.186, -24.967, 20.053], [15.532, -22.862, 21.522], [15.535, -20.755, 22.994], [17.372, -21.808, 20.064], [-0.006, 0.008, 16.635], [0.252, -3.469, 16.691], [0.534, -6.919, 16.646], [3.405, -4.995, 16.677], [0.783, -10.402, 16.73], [3.632, -8.424, 16.67], [6.522, -6.487, 16.713], [1.066, -13.864, 16.69], [3.916, -11.908, 16.615], [6.799, -9.965, 16.65], [9.66, -8.003, 16.662], [1.307, -17.315, 16.686], [4.164, -15.371, 16.683], [7.061, -13.403, 16.696], [9.92, -11.463, 16.719], [4.433, -18.841, 16.598], [7.323, -16.896, 16.689], [10.191, -14.926, 16.615], [7.567, -20.335, 16.691], [10.431, -18.411, 16.681], [10.691, -21.857, 16.627], [1.152, -1.704, 15.01], [1.421, -5.036, 15.004], [1.593, -8.648, 15.007], [4.572, -6.675, 15.005], [1.859, -12.019, 15.006], [4.786, -10.045, 15.003], [7.637, -8.091, 15.01], [2.144, -15.522, 15.006], [5.119, -13.634, 15.007], [7.966, -11.596, 15.006], [10.778, -9.719, 15.005], [2.36, -18.998, 15.003], [5.347, -16.954, 15.004], [8.108, -15.075, 15.008], [11.034, -13.068, 15.003], [5.593, -20.569, 15.005], [8.454, -18.544, 15.007], [11.334, -16.648, 15.002], [8.615, -22.007, 15.004], [-1.153, -10.534, 15.008], [-0.903, -13.984, 15.003], [0.004, 0.008, 13.381], [0.247, -3.462, 13.332], [0.538, -6.913, 13.368], [3.409, -4.998, 13.346], [0.782, -10.403, 13.301], [3.624, -8.429, 13.349], [6.526, -6.486, 13.317], [1.067, -13.859, 13.335], [3.923, -11.913, 13.395], [6.797, -9.955, 13.365], [9.659, -8.01, 13.359], [1.302, -17.321, 13.339], [4.159, -15.37, 13.342], [7.065, -13.402, 13.333], [9.918, -11.463, 13.308], [4.436, -18.839, 13.398], [7.323, -16.893, 13.339], [10.186, -14.933, 13.388], [7.566, -20.334, 13.336], [10.436, -18.415, 13.343], [10.685, -21.855, 13.378], [0.174, -15.677, 10.316], [2.263, -3.316, 10.316], [2.524, -6.783, 10.316], [5.396, -4.824, 10.316], [2.785, -10.25, 10.316], [5.657, -8.291, 10.316], [8.529, -6.331, 10.316], [3.046, -13.717, 10.316], [5.918, -11.758, 10.316], [8.79, -9.798, 10.316], [9.834, -23.666, 10.316], [3.307, -17.184, 10.316], [6.179, -15.224, 10.316], [9.051, -13.265, 10.316], [11.923, -11.305, 10.316], [6.44, -18.692, 10.316], [9.312, -16.732, 10.316], [12.184, -14.772, 10.316], [9.573, -20.199, 10.316], [-0.348, -8.743, 10.316], [-0.087, -12.21, 10.316], [1.131, -1.658, 8.664], [1.392, -5.125, 8.664], [1.654, -8.592, 8.664], [4.526, -6.632, 8.664], [1.915, -12.059, 8.664], [4.787, -10.099, 8.664], [7.658, -8.14, 8.664], [2.176, -15.526, 8.664], [5.048, -13.566, 8.664], [7.92, -11.607, 8.664], [10.792, -9.647, 8.664], [2.437, -18.993, 8.664], [5.309, -17.033, 8.664], [8.181, -15.074, 8.664], [11.053, -13.114, 8.664], [5.57, -20.5, 8.664], [8.442, -18.541, 8.664], [11.314, -16.581, 8.664], [8.703, -22.008, 8.664], [-1.218, -10.552, 8.664], [-0.957, -14.019, 8.664], [0.174, -15.677, 6.996], [2.263, -3.316, 6.996], [2.524, -6.783, 6.996], [5.396, -4.824, 6.996], [2.785, -10.25, 6.996], [5.657, -8.291, 6.996], [8.529, -6.331, 6.996], [3.046, -13.717, 6.996], [5.918, -11.758, 6.996], [8.79, -9.798, 6.996], [9.834, -23.666, 6.996], [3.307, -17.184, 6.996], [6.179, -15.224, 6.996], [9.051, -13.265, 6.996], [11.923, -11.305, 6.996], [6.44, -18.692, 6.996], [9.312, -16.732, 6.996], [12.184, -14.772, 6.996], [9.573, -20.199, 6.996], [-0.348, -8.743, 6.996], [-0.087, -12.21, 6.996]]}}], "notes_on_the_results": {"notes": ["the contact's top layer has distorted, by up to 0.10 Å, as in a charge density wave that fits this cell or by the sheet's pull, while the slab's bottom was held flat, so the barriers and the step in the vacuum level include any change that this makes in the contact"]}, "run_times": ["starting structure from the learned potential PET-MAD (183 atoms): 36 s on 16 vCPUs (AMD EPYC).", "r²SCAN+rVV10 relaxation in our DFT code, 2 runs (183 atoms): 3,310 to 5,485 s each on 60 vCPUs (Intel Xeon).", "r²SCAN+rVV10 single point in our DFT code (183 atoms): 603 s on 60 vCPUs (AMD EPYC).", "r²SCAN+rVV10 single points on the whole and its two parts in our DFT code (183 atoms): 795 s on 60 vCPUs (AMD EPYC)."]}